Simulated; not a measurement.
{"film": "Mo", "face": "Mo(110)", "precursor": "MoF5", "co_reactants": ["SiH(CH3)3"], "about": "A calculated cycle of thermal atomic layer deposition (ALD), in growth on one face of the film itself, so it says nothing of nucleation on another material. Its values are calculated, and use a measurement only where they say so. The precursor and the process may never have been tried, and volatility wasn't calculated. * marks an adsorbed species, (g) a gas and (s) a solid. Formulas show which atoms are joined, and no multiple bonds.", "caveat": "In rev-vdW-DF2's tests of this slab with Cl, CO and an adatom, a finer k-mesh than the energies' moved an energy of adsorption by up to 0.03 eV (1.5%), a wider cell (where the site was the same) by 0.02 eV (0.8%), and more held layers by 0.02 eV (0.9%), where the percentages are of those energies' mean size.", "series": ["Thermal ALD on Mo(110) with SiH(CH3)3, in which the metal's precursor changes", "Thermal ALD on Mo(110) from MoF5, in which the co-reactant changes", "Thermal ALD from MoF5 and SiH(CH3)3, in which the film or its face changes"], "conditions": "MoF5 at 10 Pa for 2 s, then SiH(CH3)3 at 100 Pa for 10 s, each followed by 5 s in vacuum. Single MoF5 units are in equilibrium with larger molecules, which are taken to land as such units with no barrier.", "method": {"slab": "The slab was cut from the crystal at rev-vdW-DF2's lattice (a = 3.149 Å), and is 6.7 Å thick, with its lowest 50% of atoms held.", "dft": "Plane-wave PAW DFT in our DFT code. Each adsorbed fragment and each step was calculated alone on a slab about 11 to 14 Å wide. Learned potentials proposed poses and paths, and rev-vdW-DF2 gave the structures and the adsorbates' harmonic vibrations. r²SCAN+rVV10, optB88-vdW and RPBE are single points on those. optB88-vdW is close kin to rev-vdW-DF2, so their agreement shows little. RPBE has no dispersion, and can leave a molecule unbound on those structures, which acts as a false barrier to its landing, so its kinetics means little for bulky precursors.", "network": "The steps were listed by rule: the loss of each ligand, the scissions of small fragments, chosen transfers of H and of ligands, and the ways to volatile products. A step outside that list may be faster. A metal complex or silane that any of our cycles doses is taken only in the pose in which it lands, even where a step makes it on the face. Some have a form that is lower by 0.2 to about 2 eV, so such a step can be far too slow. No step here joins C* to C2*, which can matter. ", "rates": "Harmonic transition-state theory, on the adsorbates' own modes less a saddle's lowest, with those under 50 cm⁻¹ raised to that, and ideal gases with their full entropy. There's no tunnelling, and equivalent paths count once. Diffusion and a molecule's landing in its adsorbed state are assumed to have no barrier. An atom joins or leaves a solid, with no barrier, as a bare adatom. On a flat face a lone one usually lies well above the solid, so the last ligand may leave more easily at a real step or island. A metal atom can also do so with one of the face's O, as at a kink, and in a further run with one halogen. Either can give etching, which may or may not be real. Where DFT's layers of a compound film's own elements, or of Al or Zn, gather into islands, atoms also pass straight between those and the solids, which can speed etching as well as growth, though a step's values are a lone adatom's. Other atoms first have to leave theirs.", "simulation": "Our own mean-field rate equations, with 15 sites a nm² and nothing fitted to measurements, ran from the clean face for up to 100 cycles. Residues can go on building up for thousands, so even a growth that isn't marked as still changing may later fall, or stop. By-products never return, one with a metal, Si or B but no C or H leaves no faster than its vapour pressure in that functional allows (where it isn't also a reactant, and the calculated solids and 100 Pa of O2 can make it up; RPBE's is often many powers of ten above the others', and can give false etching), and the face keeps its structure. In a cycle, residues stay on top and block the face, and a solid that their chemical potentials favour is only noted. The precursor was also run by itself, on the steps that all its cycles on this face share, and once more with its metal's carbides, nitrides, oxides and phosphides free to grow and one atomic layer of the film within reach. Any carbon of its own can also become graphite, with no barrier, in a third such run, and in no other. In those three its own O, and its N except on a nitride, are crowded as its other fragments are. No other solid has a surface of its own, so the model can miss the growth of an oxide that ends a real window. The cycles ended sooner only where they repeated exactly, or were very slow to integrate. Any others are marked as still changing if their deposit varied by over 5% plus 0.005 atoms a nm² in the last 30, unless they swing. A swing's mean can depend on the time steps. Si or B that nothing takes up stays adsorbed, so its dose limits itself by assumption. Bare foreign adatoms that are under 1e-20 a site name no solid, unless the face also holds islands of them, or bare carbon chains.", "crowding": "A fragment's binding weakens as in DFT's layers of it, or of one with the same two or more atoms other than H, and steeply beyond the densest, which a small cell can make too sharp for a large ligand. Any other, and NH3, is raised by the layer's spreading pressure times its van der Waals footprint, and if it's volatile by at most its binding. Any attraction in DFT's layers is left out, unless single atoms gather into islands. A gas with a calculated vapour pressure counts as volatile above 1e-4 Pa, a sharp switch that can itself start or stop the growth. Only this cycle's own layers lend their curves, so another cycle on this face may crowd the same fragment differently. A molecule that may lie on top of the layer takes almost no room, so one that evaporates slowly can pile up past a layer. A metal complex's saddle is raised as its reactants are, and any other by the mean of its two sides. There are no hydrogen bonds between unlike species, so NH3 and H2O are hindered too much. In 5678 of our rev-vdW-DF2 calculations of a fragment or a saddle in a layer of another, made after this rule was chosen, the mean rise was 0.52 eV, and 0.80 eV by this rule, whose mean error was 0.50 eV (77% of the rises' mean size). 40% of those layers were of O, CO, Cl or F, and 75% on pure metals. A full layer can jam, since a step's products need their whole size in it, which can give a false lack of growth. Growth can be very sensitive to those sizes: making one residue 7% smaller cut one cycle's a hundredfold, and giving fragments that differ only in H their own sizes, in place of one, moved some onsets by over 200 K, in several functionals alike. The model also assumes that H crowds only H, that bare metal atoms crowd only each other, that a co-reactant's own O, N, halogen, Si, B, Al or Zn species crowd only each other (but for O beside a halide or oxide precursor), and that all the rest crowd each other. In DFT's layers those groups do crowd each other. The assumption stands in for a real layer's defects and for reactions on top of it, so the groups' amounts can add up to more than a real face holds. One further run has a single group."}, "checks_against_measurements": ["This model missed our pass mark against published processes (70% of each outcome right, and temperatures within 50 K, better than guessing their median and 75% in order). So did an earlier version, whose cases guided its changes. It ran at its own doses, on flat faces, and is fitted to no case, but wasn't built blind to any. Growth counted, self-limited or not, at any temperature that the paper tried, unless one foreign solid stayed favoured. The figures are rev-vdW-DF2's. Its new cases are too few for a pass. Of 6 processes that grew the metal, it grew it in 3, but all of those are just old cases with one more dose. In 6 that grew an oxide or a nitride, it grew no metal, but nothing else either. For 7 precursors, its temperatures of decomposition were a mean 219 K from the published ones (42% of the absolute temperature; +162 K with its sign), or 120 K (23%; +40 K) if their carbon can become graphite, against 85 K for guessing their median. Many of the published ones are only upper bounds, and one is disputed. On the old cases, which are no test of the changes, it grew the metal in 19 of the 24 that did (RPBE in 4, and rev-vdW-DF2 in 2 if every adsorbate crowds every other), and wrongly in 3 of the 11 that didn't. It was off by 78 K (16%; +58 K) in 18 lowest reported temperatures of growth, against 47 K for guessing, and by 267 K (50%; +255 K) in 8 of decomposition, or 126 K (24%; +37 K) with graphite, against 86 K. Temperatures outside 50 to 650 °C count as those ends, and without graphite 9 of the 15 precursors didn't decompose below 650 °C. Most of the processes that grew the metal burn the ligands of Ru, Rh or Ir, and none confirms the model's growth from a chloride, or of a silicide or an aluminide.", "Against the tabulated enthalpies of 26 whole reactions of 12 precursors (halides, carbonyls and RuO₄), for each molecule of precursor, the mean absolute error was 1.57 eV (47% of the mean size) in rev-vdW-DF2, 1.59 (47%) in r²SCAN+rVV10, 1.94 (57%) in optB88-vdW and 1.76 (52%) in RPBE. Every one was too far uphill in every method, so the methods' spread doesn't show this error. VASP repeated three of them in all but RPBE, and was a further 0.05 to 0.36 eV uphill (2% to 13% of the error). In rev-vdW-DF2, 93 differences between them of over 0.3 eV (5.1 on average) were 15% off, and 95% had the right sign. So rev-vdW-DF2 missed our pass mark (0.5 eV and 15%). For 3 that burn two precursors' ligands, the mean absolute error was 5.53 eV (8.9% of the mean size) in rev-vdW-DF2, 4.46 (7.1%) in r²SCAN+rVV10, 5.67 (9.1%) in optB88-vdW and 4.88 (7.8%) in RPBE. So rev-vdW-DF2 missed our pass mark (the same).", "Against 15 barriers of small molecules on Ru, Rh, Ir and NiAl, derived from measurements (three are those of functionals that match molecular beams, one of them RPBE), the mean absolute error was 0.41 eV (46% of the mean size) in rev-vdW-DF2, 0.50 (55%) in r²SCAN+rVV10, 0.35 (39%) in optB88-vdW and 0.16 (18%) in RPBE. On average rev-vdW-DF2 put the 7 from the gas 0.56 eV (77%) too low, the 5 splittings on the surface 0.29 eV (31%) too low and the 3 recombinations 0.28 eV (22%) too high. In rev-vdW-DF2, 29 differences between them of over 0.2 eV (0.87 on average) were 58% off, and 86% had the right sign. So rev-vdW-DF2 missed our pass mark (0.2 eV and 25%, with differences under 50% off and 85% right in sign). RPBE met it. Trends between faces are barely tested. No measured case had a halogen, a precursor or a large ligand, or was on Mo or a silicide.", "Against 9 binding energies of H, O and small molecules on Ru, Rh and Ir, derived from measurements, the mean absolute error was 0.33 eV (29% of the mean size) in rev-vdW-DF2, 0.49 (43%) in r²SCAN+rVV10, 0.33 (29%) in optB88-vdW and 0.29 (25%) in RPBE. In rev-vdW-DF2, all of them were too strong. RPBE's error is mostly that of NH₃ and two alkanes, which it binds too weakly or not at all. In rev-vdW-DF2, 7 differences between them of over 0.2 eV (0.61 on average) were 25% off, and 100% had the right sign. So rev-vdW-DF2 missed our pass mark (0.2 eV and 25%, with differences under 50% off and 85% right in sign). Trends between faces are barely tested. No measured case had a halogen, a precursor or a large ligand, or was on Mo or a compound."], "this_network": {"fragments": 58, "steps": {"with a saddle": 78, "with no saddle on their lowest proposed path": 3, "with an estimated top": 5, "dropped, since a fragment of theirs falls apart by itself": 4}, "layers": 11}, "how_steps_are_given": "Each functional's list is the reaction energy and the barrier (electronic, in eV), and log10 of the rate constant per second at 200, 300 and 400 °C. All are for the bare face, and count from reactants that lie apart, so crowding changes them. A rate is the constant times each reactant's coverage, and a landing's is for one site at its dose's pressure. The bonds and the prefactor are rev-vdW-DF2's, and the prefactor goes with the electronic barrier at 300 °C. The lists of fastest steps rank only scissions, chosen transfers and desorption, and not additions or most other reverse steps, which may be faster.", "cycle": {"simulation": "rev-vdW-DF2's at 400 °C", "outcome": "no growth of Mo, with solid C favoured", "route": "A closed route for one unit of film, which doesn't run at any useful rate. It's pieced together from the commonest steps in any of that simulation's cycles, with a preference for taking up a co-reactant and for ordinary by-products.", "net": {"reaction": "MoF5(g) + 5 SiH(CH3)3(g) → Mo(s) + 5 SiF(CH3)3(g) + 5/2 H2(g)", "electronic energy, and free energy at 200, 300 and 400 °C with each gas at 1 bar, in eV": {"rev-vdW-DF2": [-6.32, -6.94, -7.05, -7.17], "r²SCAN+rVV10": [-6.5, -7.12, -7.24, -7.36], "optB88-vdW": [-6.19, -6.81, -6.93, -7.05], "RPBE": [-5.54, -6.16, -6.28, -6.4]}, "agreement": "The functionals agree on the sign at 300 °C, where they differ by up to 0.96 eV, or 14% of its mean size.", "by_other_methods": {"about": "Enthalpy at 298 K, partly from measurement. The gases and the solid's free atoms are in each method, in Gaussians, with rev-vdW-DF2's vibrations. The atoms condense by their elements' measured enthalpies of sublimation (CRC Handbook, 2000), and a compound forms from its elements in rev-vdW-DF2. It has no spin–orbit coupling, whose lowering of a heavy atom would put deposition further downhill. No rate or simulation uses it. Against the tabulated enthalpies of 12 reductions of gaseous halides and oxides by H₂, the mean absolute error was 0.46 eV (20% of the mean size) in ωB97M-V, 0.55 (23%) in ωB97M(2) and 0.35 (15%) in CCSD(T). So ωB97M-V missed our pass mark (0.5 eV and 15%). On the 26 reactions by which the slabs' methods were checked, the mean absolute error was 0.72 eV (21% of the mean size) in ωB97M-V, 0.85 (25%) in ωB97M(2) and 0.32 (9.4%) in CCSD(T). On the 3 that burn ligands, the mean absolute error was 1.68 eV (2.7% of the mean size) in ωB97M-V, 1.68 (2.7%) in ωB97M(2) and 0.32 (2.1%) in CCSD(T) (on the 1 that gave a value). No scored case had Rh or Ir.", "enthalpy_at_25_°C_eV": {"CCSD(T)": -8.36, "ωB97M-V": -7.94, "ωB97M(2)": -7.63}}}, "doses": [{"dose": "MoF5", "sum": "MoF5(g) → Mo(s) + 5 F*", "steps": [{"step": "MoF5(g) → MoF5*", "rev-vdW-DF2": [-4.0, 0.0, 3.8, 3.7, 3.7], "r²SCAN+rVV10": [-4.52, 0.0, 3.6, 3.7, 3.7], "optB88-vdW": [-4.08, 0.0, 3.8, 3.7, 3.7], "RPBE": [-2.62, 0.0, 3.8, 3.7, 3.7]}, {"step": "MoF5* → MoF4* + F*, with no saddle by assumption", "note": "Many starts of MoF5* fell apart as they relaxed on the learned potential PET-MAD, so the simulation lets it split and rejoin with no saddle, beside any path that has one. DFT didn't test that.", "reaction_energy_eV": {"rev-vdW-DF2": -0.63, "r²SCAN+rVV10": -0.6, "optB88-vdW": -0.64, "RPBE": -0.44}}, {"step": "MoF4* → MoF3* + F*", "rev-vdW-DF2": [-0.1, 0.51, 7.5, 8.5, 9.1], "r²SCAN+rVV10": [-0.07, 0.53, 7.3, 8.3, 9.0], "optB88-vdW": [-0.1, 0.49, 7.7, 8.6, 9.3], "RPBE": [-0.23, 0.56, 7.0, 8.0, 8.7], "bonds_at_the_saddle": "Mo–F 2.97 Å", "log10_prefactor": 12.9}, {"step": "MoF3* → MoF2* + F*", "rev-vdW-DF2": [-0.44, 0.35, 9.0, 9.7, 10.1], "r²SCAN+rVV10": [-0.51, 0.34, 9.2, 9.8, 10.2], "optB88-vdW": [-0.47, 0.33, 9.2, 9.8, 10.3], "RPBE": [-0.25, 0.53, 7.1, 8.1, 8.8], "bonds_at_the_saddle": "Mo–F 2.26 Å", "log10_prefactor": 12.8}, {"step": "MoF2* → MoF* + F*", "rev-vdW-DF2": [0.3, 0.93, 4.0, 5.7, 6.9], "r²SCAN+rVV10": [0.25, 0.94, 3.9, 5.6, 6.8], "optB88-vdW": [0.3, 0.93, 4.0, 5.7, 7.0], "RPBE": [0.15, 0.79, 5.5, 6.9, 8.0], "bonds_at_the_saddle": "Mo–F 2.29 Å", "log10_prefactor": 13.9}, {"step": "MoF* → Mo* + F*", "rev-vdW-DF2": [0.16, 0.58, 6.5, 7.6, 8.3], "r²SCAN+rVV10": [0.12, 0.62, 6.1, 7.2, 8.0], "optB88-vdW": [0.13, 0.55, 6.8, 7.8, 8.5], "RPBE": [0.41, 0.72, 5.0, 6.3, 7.3], "bonds_at_the_saddle": "Mo–F 2.80 Å", "log10_prefactor": 12.7}, {"step": "Mo* → Mo(s)", "reaction_energy_eV": {"rev-vdW-DF2": -1.12, "r²SCAN+rVV10": -1.18, "optB88-vdW": -1.03, "RPBE": -0.99}}]}, {"dose": "SiH(CH3)3", "sum": "5 SiH(CH3)3(g) + 5 F* → 5 SiF(CH3)3(g) + 5/2 H2(g)", "steps": [{"step": "SiH(CH3)3(g) → SiH(CH3)3*", "times": "5", "rev-vdW-DF2": [-0.42, 0.0, 5.0, 4.9, 4.9], "r²SCAN+rVV10": [-0.55, 0.0, 5.0, 4.9, 4.9], "optB88-vdW": [-0.48, 0.0, 5.0, 4.9, 4.9], "RPBE": [0.44, 0.44, -2.6, -1.7, -1.0]}, {"step": "SiH(CH3)3* → Si(CH3)3* + H*, with no saddle by assumption", "times": "5", "note": "Many starts of SiH(CH3)3* fell apart as they relaxed on the learned potential PET-MAD, so the simulation lets it split and rejoin with no saddle, beside any path that has one. DFT didn't test that.", "reaction_energy_eV": {"rev-vdW-DF2": -1.48, "r²SCAN+rVV10": -1.64, "optB88-vdW": -1.29, "RPBE": -1.11}}, {"step": "Si(CH3)3* + F* → SiF(CH3)3*", "times": "5", "rev-vdW-DF2": [0.56, 1.19, -0.1, 2.1, 3.7], "r²SCAN+rVV10": [0.68, 1.27, -0.9, 1.5, 3.1], "optB88-vdW": [0.4, 1.15, 0.3, 2.4, 4.0], "RPBE": [-0.05, 1.07, 1.1, 3.1, 4.6], "bonds_at_the_saddle": "Si–F 1.76 Å", "log10_prefactor": 12.6}, {"step": "SiF(CH3)3* → SiF(CH3)3(g)", "times": "5", "rev-vdW-DF2": [0.54, 0.54, 10.5, 11.4, 11.9], "r²SCAN+rVV10": [0.69, 0.69, 9.0, 10.1, 10.8], "optB88-vdW": [0.65, 0.65, 9.5, 10.5, 11.2], "RPBE": [-0.16, 0.0, 13.0, 13.1, 13.1], "log10_prefactor": 16.1}, {"step": "2 H* → H2*, with no saddle by assumption", "times": "5/2", "note": "Many starts of H2* fell apart as they relaxed on the learned potential PET-MAD, so the simulation lets it split and rejoin with no saddle, beside any path that has one. DFT didn't test that.", "reaction_energy_eV": {"rev-vdW-DF2": 1.01, "r²SCAN+rVV10": 1.13, "optB88-vdW": 0.99, "RPBE": 0.95}}, {"step": "H2* → H2(g)", "times": "5/2", "rev-vdW-DF2": [0.4, 0.4, 10.5, 11.1, 11.6], "r²SCAN+rVV10": [0.49, 0.49, 9.5, 10.3, 10.9], "optB88-vdW": [0.35, 0.35, 11.0, 11.6, 11.9], "RPBE": [0.21, 0.21, 12.6, 12.8, 13.0], "log10_prefactor": 14.7}]}]}, "competing_reactions": {"fastest_steps_of_each_reactant_and_ligand": {"MoF5*": [{"step": "MoF5* → MoF4* + F*", "rev-vdW-DF2": [-0.63, 0.09, 11.3, 11.4, 11.6], "r²SCAN+rVV10": [-0.6, 0.08, 11.4, 11.6, 11.7], "optB88-vdW": [-0.64, 0.09, 11.3, 11.5, 11.6], "RPBE": [-0.44, 0.13, 10.9, 11.1, 11.3], "bonds_at_the_saddle": "Mo–F 2.15 Å", "log10_prefactor": 12.3}, {"step": "MoF5* + Si* → MoF4* + SiF*", "rev-vdW-DF2": [-0.85, 0.74, 5.3, 6.6, 7.6], "r²SCAN+rVV10": [-0.77, 0.83, 4.4, 5.9, 6.9], "optB88-vdW": [-0.82, 0.73, 5.4, 6.8, 7.7], "RPBE": [-0.89, 0.75, 5.1, 6.5, 7.5], "bonds_at_the_saddle": "Mo–F 2.19 Å, F–Si 1.91 Å", "log10_prefactor": 13.1}, {"step": "MoF5* → MoF5(g)", "rev-vdW-DF2": [4.0, 4.0, -23.3, -16.0, -11.0], "r²SCAN+rVV10": [4.52, 4.52, -28.8, -20.6, -14.8], "optB88-vdW": [4.08, 4.08, -24.1, -16.7, -11.6], "RPBE": [2.62, 2.62, -8.6, -3.9, -0.6], "log10_prefactor": 19.2}], "SiH(CH3)3*": [{"step": "SiH(CH3)3* → Si(CH3)3* + H*, with no saddle by assumption", "values": "as above"}, {"step": "SiH(CH3)3* → SiH(CH3)3(g)", "rev-vdW-DF2": [0.42, 0.42, 11.4, 12.1, 12.6], "r²SCAN+rVV10": [0.55, 0.55, 10.1, 11.0, 11.6], "optB88-vdW": [0.48, 0.48, 10.8, 11.6, 12.1], "RPBE": [-0.44, 0.0, 13.0, 13.1, 13.1], "log10_prefactor": 15.8}, {"step": "SiH(CH3)3* → Si(CH3)3* + H*", "note": "Its top isn't a converged saddle, but is held where a learned potential's was.", "rev-vdW-DF2": [-1.48, 0.17, 9.8, 10.1, 10.2], "r²SCAN+rVV10": [-1.64, 0.15, 10.0, 10.2, 10.4], "optB88-vdW": [-1.29, 0.22, 9.2, 9.6, 9.8], "RPBE": [-1.11, 0.32, 8.2, 8.7, 9.1], "log10_prefactor": 11.5}]}, "the_precursor_alone": {"about": "One dose and purge of the precursor on the clean face at 400 °C, in rev-vdW-DF2's simulation.", "gases_given_off_less_taken_up_per_nm2": {"MoF5(g)": -5.7, "MoF4(g)": 1.6, "MoF6(g)": 1.3}, "left_on_each_nm2": {"F*": 14}, "doubt": "For its gases to leave at 400 °C, the model's crowding has to weaken their binding: MoF4's by at least 1.6 eV. On a real face they may stay, or react in another way.", "one_of_its_routes": "MoF5(g) → 1/2 MoF6(g) + 1/2 MoF4(g)", "steps": [{"step": "MoF5(g) → MoF5*", "values": "as above"}, {"step": "MoF5* → MoF4* + F*, with no saddle by assumption", "times": "1/2", "values": "as above"}, {"step": "MoF5* + F* → MoF6*", "times": "1/2", "rev-vdW-DF2": [1.88, -13.0, -8.2, -4.9], "r²SCAN+rVV10": [1.93, 2.48, -12.4, -7.8, -4.5], "optB88-vdW": [1.82, 2.42, -11.8, -7.3, -4.1], "RPBE": [1.62, 1.92, -6.4, -2.8, -0.3], "bonds_at_the_saddle": "Mo–F 3.35 Å", "log10_prefactor": 14.0}, {"step": "MoF6* → MoF6(g)", "times": "1/2", "rev-vdW-DF2": [2.59, 2.59, -11.7, -7.1, -3.8], "r²SCAN+rVV10": [3.37, 3.37, -20.0, -13.9, -9.7], "optB88-vdW": [2.81, 2.81, -14.0, -8.9, -5.4], "RPBE": [1.46, 1.46, 0.3, 2.9, 4.6], "log10_prefactor": 15.7}, {"step": "MoF4* → MoF4(g)", "times": "1/2", "rev-vdW-DF2": [4.34, 4.34, -26.1, -18.2, -12.7], "r²SCAN+rVV10": [4.5, 4.5, -27.8, -19.6, -13.9], "optB88-vdW": [4.35, 4.35, -26.2, -18.3, -12.8], "RPBE": [2.77, 2.77, -9.4, -4.5, -1.0], "log10_prefactor": 19.9}]}, "by_thermodynamics": {"about": "Each reactant's most favourable overall reaction by itself or with the film, whatever its rate, among the calculated solids and this network's gases, by rev-vdW-DF2's free energy at 300 °C.", "MoF5": {"reaction": "MoF5(g) → 1/6 Mo(s) + 5/6 MoF6(g)", "electronic energy, and free energy at 200, 300 and 400 °C with each gas at 1 bar, in eV": {"rev-vdW-DF2": [-0.58, -0.21, -0.13, -0.06], "r²SCAN+rVV10": [-0.43, -0.06, 0.01, 0.08], "optB88-vdW": [-0.53, -0.16, -0.09, -0.02], "RPBE": [-0.28, 0.09, 0.17, 0.24]}, "agreement": "The functionals disagree on the sign at 300 °C, where they differ by up to 0.30 eV."}, "SiH(CH3)3": {"reaction": "9 Mo(s) + SiH(CH3)3(g) → Mo3Si(s) + 3 Mo2C(s) + 5 H2(g)", "electronic energy, and free energy at 200, 300 and 400 °C with each gas at 1 bar, in eV": {"rev-vdW-DF2": [-0.71, -3.59, -4.0, -4.42], "r²SCAN+rVV10": [-0.13, -3.01, -3.42, -3.84], "optB88-vdW": [-0.32, -3.21, -3.61, -4.04], "RPBE": [0.43, -2.45, -2.85, -3.28]}, "agreement": "The functionals agree on the sign at 300 °C, where they differ by up to 1.15 eV, or 33% of its mean size."}}, "decomposition_in_the_gas": {"method": "Single points in Gaussian bases in our DFT code, on PBE0-D3(BJ) structures, for the single steps that a search with the learned potential OrbMol-v2 found likeliest. Saddles have transition-state theory's rates, and bonds that break without one a ceiling, from rejoining at every collision. The rates are for 10 Pa of the vapour in 100 Pa of N2, and are forward ones alone, so less is lost where the products rejoin. Surfaces, chains and routes of several steps aren't counted, and can be far faster. Against 5 measured rates of silanes' and aluminium alkyls' eliminations at high pressure, the rates were off by a mean factor of 18.1 in ωB97M-V, 19.8 in PBE0-D3(BJ) and 86.0 in r²SCAN-D4. As free-energy barriers, in ωB97M-V, 8 differences between them of over 0.2 eV (0.68 on average) were 29% off, and 100% had the right sign. So ωB97M-V missed our pass mark (tenfold, with differences under 50% off and 85% right in sign). No transition metal's rate was checked, nor the slowing at low pressure. These rates aren't in the simulation.", "MoF5": {"fastest_at_400_°C": "MoF5 → MoF4 + F", "log10 of a ceiling on the calculated channels' forward rate per second at 200, 300 and 400 °C": {"ωB97M-V": [-25.5, -18.1, -12.9], "PBE0-D3(BJ)": [-25.1, -17.8, -12.7], "r²SCAN-D4": [-29.7, -21.5, -15.8], "ωB97M(2)": [-26.7, -18.9, -13.6], "CCSD(T)": [-25.3, -17.9, -12.8]}, "notes_on_the_results": {"doubts": ["The splitting of Mo2F10 or Mo3F15 isn't counted as decomposition. In ωB97M-V, 0.483% of the formula units in 10 Pa are single MoF5 at 100 °C, and 100% at 400 °C. The total lacks their reactions with each other, and the oligomers' own channels."]}}, "SiH(CH3)3": {"fastest_at_400_°C": "SiH(CH3)3 → Si(CH3)2 + CH4", "log10 of the calculated channels' forward rate per second at 200, 300 and 400 °C": {"ωB97M-V": [-21.5, -15.3, -10.8], "PBE0-D3(BJ)": [-20.0, -14.0, -9.5], "r²SCAN-D4": [-19.3, -13.0, -8.4], "ωB97M(2)": [-22.0, -15.7, -11.0], "CCSD(T)": [-21.1, -14.9, -10.3]}}}}, "simulated_growth": {"about": "Simulated every 25 °C. Growth is the metal's atoms a nm² in the last cycle, and counts from 0.15. It's unlimited, as in chemical vapour deposition, if it's over 30 or if a dose of the precursor by itself still deposits over a quarter as much after 200 to 1,900 s of it, on the shared steps, which lack any traps or routes that this cycle's add. That deposit may then still be changing, by tenfold or more. What one reactant deposits otherwise is named at about that share, and etching is a net loss of the metal. Such rates assume an endless supply of gas. Self-limited growth needn't be saturated, since the cycle may clear the residues that stop a reactant by itself. A window is where growth is self-limited, the metal's share of the deposit is within 9 at.% of the film's, the precursor doesn't go on depositing with its residues, and no foreign solid is named. One is named only if it's favoured at the end of every dose (in unlimited growth, of the precursor's), among the elements and the incomplete set of compounds, nearly all binary, that were calculated. The face also has to hold over one atom a nm² of each of its foreign elements, even if only in whole ligands, so a solid may be favoured within a window too. Of several, the one that gains most for each of its atoms is named, though another may be more stable. Where the cycles swing, and no solid passes that test in all of them, one that passes it in over half of them is named. All four functionals put every checked deposition from a halide, a carbonyl or RuO4 too far uphill, by about half of its enthalpy's mean size, so a lack of growth, or etching, may be false even where they agree.", "doubt": "MoF4 leaves as fast as its vapour pressure in the model allows at 100 °C in rev-vdW-DF2; 175 to 225 °C in r²SCAN+rVV10; 150 to 175 °C in optB88-vdW. That rate is an upper bound, and the pressure can be several powers of ten off, so any etching, onset or end of growth there is unsure.", "rev-vdW-DF2": {"outcomes": {"50 to 650 °C": "no growth of Mo, with solid C favoured"}, "°C": [100, 150, 200, 250, 300, 350, 400], "Mo in a cycle": [0, 0, 0, 0, 0, 0, 0], "Mo from the precursor alone": [0, 0, 0, 0, 0, 0, 0], "at_400_°C_where_the_cycles_give_no_growth": {"left_on_each_nm2": {"C2*": 6.7, "SiCH3*": 5.8, "Si*": 1.7, "C*": 0.85}}}, "r²SCAN+rVV10": {"outcomes": {"50 °C": "self-limited growth, with solid C favoured", "75 to 650 °C": "no growth of Mo, with solid C favoured"}, "°C": [100, 150, 200, 250, 300, 350, 400], "Mo in a cycle": [0, 0, 0, 0, 0, 0, 0], "Mo from the precursor alone": [0.011, 0.073, 0.73, 0, 0, 0, 0], "still_changing_in_the_last_cycle": "50 °C"}, "optB88-vdW": {"outcomes": {"50 to 650 °C": "no growth of Mo, with solid C favoured"}, "°C": [100, 150, 200, 250, 300, 350, 400], "Mo in a cycle": [0, 0, 0, 0, 0, 0, 0], "Mo from the precursor alone": [0.021, 0.23, 0, 0, 0, 0, 0], "earlier_cycles_that_did_grow_where_the_last_doesn't,_if_ten_or_more": {"50 °C": 12}, "at_400_°C_where_the_cycles_give_no_growth": {"left_on_each_nm2": {"C2*": 6.6, "SiCH3*": 6.6, "C*": 1.0, "Si*": 0.068}}}, "RPBE": {"outcomes": {"50 to 175 °C": "no growth of Mo", "200 to 650 °C": "no growth of Mo, with solid C favoured"}, "°C": [100, 150, 200, 250, 300, 350, 400], "Mo in a cycle": [0, 0, 0, 0, 0, 0, 0], "Mo from the precursor alone": [0, 0, 0, 0, 0, 0, -0.5], "at_400_°C_where_the_cycles_give_no_growth": {"left_on_each_nm2": {"C2*": 6.9, "SiCH3*": 6.6, "C*": 0.56, "Si*": 0.085}}}, "rev-vdW-DF2, if every adsorbate crowds every other": {"50 to 550 °C": "no growth of Mo", "575 to 650 °C": "no growth of Mo, with solid C favoured"}, "rev-vdW-DF2, if a metal atom can join or leave the film with one halogen, as at a kink": {"50 to 650 °C": "no growth of Mo, with solid C favoured"}}, "one_simulated_cycle": {"about": "Cycle 100 of rev-vdW-DF2's simulation at 400 °C, on each nm². Only the largest amounts are given.", "doses": [{"dose": "MoF5", "gases_given_off_less_taken_up": {}, "left_after_its_purge": {"C2*": 6.7, "SiCH3*": 5.8, "Si*": 1.7, "C*": 0.85}}, {"dose": "SiH(CH3)3", "gases_given_off_less_taken_up": {"CH3(g)": 0.0073}, "left_after_its_purge": {"C2*": 6.7, "SiCH3*": 5.8, "Si*": 1.7, "C*": 0.85}}]}, "simulated_window_up_to_400_°C": {"rev-vdW-DF2": "none", "r²SCAN+rVV10": "none", "optB88-vdW": "none", "RPBE": "none", "agreement": "No functional has one.", "rev-vdW-DF2, if every adsorbate crowds every other": "none", "rev-vdW-DF2, if a metal atom can join or leave the film with one halogen, as at a kink": "none", "self-limited growth, without the window's other conditions": {"rev-vdW-DF2": "none", "r²SCAN+rVV10": "50 °C", "optB88-vdW": "none", "RPBE": "none"}}}